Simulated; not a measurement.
{"formula": "Lu3TaO7", "space_group": "C222_1", "property": "electronic permittivity and Born charges", "method": {"name": "HSE06 perturbation theory, with the ions held, on the structure from r²SCAN", "program": "dft", "known_error": "In our tests of HSE06 on 19 crystals without moments, the electronic permittivity was typically 2% from the measured one, and at worst 35% too low."}, "notes": ["Those differ slightly, which adds to the error of any difference between the runs, and can by itself fail a check.", "The indices and the reflectance, at normal incidence, hold well below the gap and above the vibrations, and the polarisability is by Clausius and Mossotti's relation. A single permittivity is a mean over directions, and the single index and the reflectance follow from the mean electronic permittivity. The principal indices are listed lowest first, and the birefringence is their spread.", "Tensors have x along a and y in the plane of a and b, and a Born tensor is that of the atom at its site's listed position, with a row for each direction of the field. An element's sites are numbered in the structure's order.", "The structure's stability wasn't tested in HSE06.", "The values leave out spin–orbit coupling.", "The remaining notes are on the crystal's structure and ground state.", "In a wide-gap oxide of Ti, V, Nb, Ta, Mo or W, the gap in r²SCAN is typically 0 to 15% below the measured edge of absorption, by our tests.", "With spin–orbit coupling a gap in r²SCAN is usually too narrow, so it needn't be nearer the real one than the gap without."], "structure": {"cell": {"a": 7.437, "b": 10.325, "c": 7.306}, "sites": [["Lu", "4a", 0.0393, 0, 0], ["Lu", "8c", 0.2321, 0.2675, 0.7595], ["Ta", "4a", 0.5028, 0, 0], ["O", "4b", 0, 0.1291, 0.25], ["O", "4b", 0, 0.5727, 0.25], ["O", "4b", 0, 0.8596, 0.25], ["O", "8c", 0.1794, 0.3698, 0.0477], ["O", "8c", 0.2075, 0.3763, 0.475]], "relaxed_in": "r²SCAN", "starting_structure": "a calculated one from the Materials Project"}, "values": {"electronic_permittivity": 4.01, "refractive_index": 2.0, "principal_refractive_indices": [1.974, 2.012, 2.021], "birefringence": 0.047, "reflectance_below_the_gap": 0.111, "electronic_polarisability_Å3_per_formula_unit": 16.8, "electronic_permittivity_tensor": [[4.05, 0, 0], [0, 4.08, 0], [0, 0, 3.9]], "born_charges_e": [{"site": "Lu1", "mean": 3.67, "tensor": [[3.62, 0, 0], [0, 3.48, -0.05], [0, -0.02, 3.9]]}, {"site": "Lu2", "mean": 3.88, "tensor": [[3.76, -0.11, -0.23], [0.09, 4.19, 0.02], [-0.11, -0.07, 3.7]]}, {"site": "Ta", "mean": 6.56, "tensor": [[6.8, 0, 0], [0, 6.57, 0.44], [0, 1.04, 6.32]]}, {"site": "O1", "mean": -2.48, "tensor": [[-2.71, 0, 0.14], [0, -2.36, 0], [0.21, 0, -2.38]]}, {"site": "O2", "mean": -2.73, "tensor": [[-1.66, 0, 0.05], [0, -2.12, 0], [0.05, 0, -4.4]]}, {"site": "O3", "mean": -2.52, "tensor": [[-2.73, 0, 0.21], [0, -2.64, 0], [0.16, 0, -2.18]]}, {"site": "O4", "mean": -2.56, "tensor": [[-2.55, 1.33, -0.28], [1.27, -2.93, 0.3], [-0.35, 0.4, -2.18]]}, {"site": "O5", "mean": -2.58, "tensor": [[-2.87, 0.77, 0.08], [0.74, -2.73, -0.13], [0.27, -0.32, -2.14]]}]}, "ground_state": {"method": "r²SCAN", "program": "dft", "energy_above_hull_meV_per_atom": 14, "magnetic_order": "none"}, "notes_on_the_results": {"notes": ["The field's first k-mesh was too coarse, so HSE06's response is from a finer one.", "The remaining notes are on the crystal's structure and ground state.", "Another structure of this formula, one built by analogy with a form of Er₃TaO₇, in space group P-1, lies 6 meV per atom below the crystal."]}, "run_times": {"this_property": ["HSE06 single point (22 atoms, 8 k-points): 22 s on 16 vCPUs (AMD EPYC).", "HSE06 DFPT permittivity and Born charges with their ground state (22 atoms, 8 k-points): 11 min on 16 vCPUs (AMD EPYC).", "HSE06 DFPT permittivity and Born charges with their ground state (22 atoms, 48 k-points): 17 min on 32 vCPUs (AMD EPYC).", "r²SCAN DFPT permittivity and Born charges with their ground state (22 atoms, 8 k-points): 3.0 min on 4 vCPUs (AMD EPYC).", "r²SCAN DFPT permittivity and Born charges with their ground state (22 atoms, 36 k-points, further k-points of its own for the field's response): 60 s on 4 vCPUs (AMD EPYC 9R45).", "Together these used 12 vCPU-hours."]}}